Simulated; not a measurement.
{"step": "(Cp)* → cyclo[CCHCHCHCH]* + H*", "covered_by": "I*, 3 in the cell, or 3.0 a nm²", "abbreviations": {"Cp": "cyclopentadienyl, C5H5"}, "face": "Rh(111)", "about": "Part of a network of reactions for the thermal atomic layer deposition of Rh on itself. The slab was cut from the crystal at rev-vdW-DF2's lattice (a = 3.811 Å), and is 6.6 Å thick, with its lowest 50% of atoms held. In rev-vdW-DF2's tests of this slab with Cl, CO and an adatom, a finer k-mesh than the energies' moved an energy of adsorption by up to 0.01 eV (0.6%), a wider cell (where the site was the same) by 0.04 eV (2.1%), and more held layers by 0.06 eV (3.0%), where the percentages are of those energies' mean size. The clean slab has no moment in rev-vdW-DF2, but r²SCAN+rVV10 has a magnetic state that is 3 meV an atom lower, which isn't used.", "method": "Plane-wave PAW DFT in our DFT code. rev-vdW-DF2 made the structures and vibrations, from starts that learned potentials proposed, and r²SCAN+rVV10, optB88-vdW and RPBE are single points on those structures. optB88-vdW is close kin to rev-vdW-DF2, so their agreement shows little. RPBE has no dispersion, so it binds large fragments too weakly, to the slab and to each other. A star marks what is adsorbed. Energies are electronic, with no zero-point energy unless they say so. PET-MAD ran with D3 dispersion. The slab is Rh64, with its lowest 32 atoms held, in a cell of 1.01 nm² by 22.5 Å, with a dipole correction. Its k-mesh is 2×2 shifted for structures and 3×3 shifted for energies, which are extrapolated from a Gaussian smearing of 0.2 eV. Each energy had a search for lower electronic states. rev-vdW-DF2's also tested for a magnet, and the other methods have spin only where it found one. In a bond or a structure the slab's atoms are marked (s) and the layer's (l), and z is from the slab's highest atom under the layer alone. Atoms count as bonded within 1.22 times the sum of their covalent radii plus 0.1 Å, and hollows of different stacking aren't told apart. Wavenumbers are with the slab held still, so by the reduced mass the stretch of a bond to one of its atoms is too low, by up to about half where that atom is much the lighter. The layer is held still too, so the stretch of a heavy atom's bond to one of its light atoms can be several times too low. The layer's copies are spectators, and whatever the equation names is added to them. Every structure has that same count, which stay whole on the slab but are arranged anew, and its energy is taken against the layer alone, as its own search arranged it, which needn't be the lowest way. What is added can squeeze the spectators into the rest of a small cell, which can cost more than on a wide face at this coverage. Only a metal atom that is added, bare or in a complex, may bond to spectators, and not if one of its ligands is their like. Any other bond to one counts as another species, and so as another step. Whether such a layer would form, or last at a process's temperature, isn't tested here. Each reactant and product is at its lowest found, in a cell of its own with the whole layer.", "the_layer_alone_in_rev-vdW-DF2": {"copies_by_their_bonds": {"I to 3 Rh": 3}}, "search": "The learned potential PET-MAD began 18 scans and 40 guesses with the bonds half made, tried tops in 64 further arrangements of the spectators, and refined the lowest. DFT tried 3 of its lowest paths, and a lower one may exist. Moves between sites, of the spectators too, are taken to be faster than the step.", "known_errors": ["Against 15 barriers of small molecules on Ru, Rh, Ir and NiAl, derived from measurements (three are those of functionals that match molecular beams, one of them RPBE), the mean absolute error was 0.41 eV (46% of the mean size) in rev-vdW-DF2, 0.50 (55%) in r²SCAN+rVV10, 0.35 (39%) in optB88-vdW and 0.16 (18%) in RPBE. On average rev-vdW-DF2 put the 7 from the gas 0.56 eV (77%) too low, the 5 splittings on the surface 0.29 eV (31%) too low and the 3 recombinations 0.28 eV (22%) too high. In rev-vdW-DF2, 29 differences between them of over 0.2 eV (0.87 on average) were 58% off, and 86% had the right sign. So rev-vdW-DF2 missed our pass mark (0.2 eV and 25%, with differences under 50% off and 85% right in sign). RPBE met it. Trends between faces are barely tested. No measured case had a halogen, a precursor or a large ligand, or was on Mo or a silicide.", "That check is of clean faces. Among spectators only two values were checked, water's binding among O on Ru and CO's barrier to burning among O on Rh (with 0.44 of a layer, against the measured 0.5), and the mean absolute error was 0.18 eV (20% of the mean size) in rev-vdW-DF2, 0.33 (37%) in r²SCAN+rVV10, 0.18 (21%) in optB88-vdW and 0.27 (30%) in RPBE. These are too few for a pass.", "A lower arrangement may exist. A fragment that is no step's reactant has seldom had such a start.", "Of 161 random states and tops on covered faces, a search twice as long from another seed found one lower by over 0.1 eV for 29 (18%), by 1.12 eV at most, and only a higher one for 25. It found one for 1 of the 2 that had none.", "In 14 random cases with no spin in the narrower cells, VASP's r²SCAN+rVV10 gave the saddles' heights over their two ends within 0.008 eV of this program's on average (1.0% of their mean size), and 0.04 eV at worst."], "outcome": "The top is a saddle that was converged on DFT's forces, with a negative curvature along its mode. DFT relaxations from its two sides gave the structures before and after it. Those could stop at 0.05 eV/Å, so either may be a shelf and no true minimum.", "top_above_the_reactants_eV": {"covered": {"rev-vdW-DF2": 1.19, "r²SCAN+rVV10": 1.21, "optB88-vdW": 1.26, "RPBE": 1.3, "range": "0.11 eV, 9% of their mean size (0.07 eV without RPBE)"}, "clean": {"rev-vdW-DF2": 1.13, "r²SCAN+rVV10": 1.16, "optB88-vdW": 1.19, "RPBE": 1.19}}, "top_above_the_products_eV": {"covered": {"rev-vdW-DF2": 0.49, "r²SCAN+rVV10": 0.55, "optB88-vdW": 0.49, "RPBE": 0.52, "range": "0.06 eV, 12% of their mean size (0.06 eV without RPBE)"}, "clean": {"rev-vdW-DF2": 0.45, "r²SCAN+rVV10": 0.5, "optB88-vdW": 0.44, "RPBE": 0.44}}, "reaction_energy_eV": {"covered": {"rev-vdW-DF2": 0.7, "r²SCAN+rVV10": 0.66, "optB88-vdW": 0.77, "RPBE": 0.79, "range": "0.13 eV, 18% of their mean size (0.11 eV without RPBE)", "signs": "agree"}, "clean": {"rev-vdW-DF2": 0.69, "r²SCAN+rVV10": 0.66, "optB88-vdW": 0.74, "RPBE": 0.74}}, "rise_of_the_top_from_the_clean_face_eV": {"rev-vdW-DF2": 0.22, "r²SCAN+rVV10": 0.23, "optB88-vdW": 0.18, "RPBE": 0.39, "range": "0.21 eV, 82% of their mean size (0.05 eV without RPBE)", "signs": "agree"}, "rates": {"about": "By transition-state theory, at kT/h over the highest in free energy of the top and the two sides, with no tunnelling, diffusion or count of equivalent paths. Where two fragments meet, a constant is per site, and is to be multiplied by both coverages. The adsorbate's atoms vibrate harmonically on a rigid slab, with imaginary modes and those under 50 cm⁻¹ raised to that, which understates the entropy of what is loosely bound. They leave out the layer's own vibrations and the entropy of its arrangements.", "°C": [200, 300, 400], "forward": {"rev-vdW-DF2_zero_point_change_to_the_top_eV": -0.18, "rev-vdW-DF2_prefactor_over_the_top_at_300_°C_per_s": "9.3e+12", "log10_rate_constant_per_s": {"rev-vdW-DF2": [2.1, 4.0, 5.4], "r²SCAN+rVV10": [1.9, 3.9, 5.3], "optB88-vdW": [1.3, 3.4, 4.9], "RPBE": [0.9, 3.1, 4.6], "range": [1.2, 0.9, 0.8], "range_without_RPBE": [0.8, 0.6, 0.5]}}, "backward": {"rev-vdW-DF2_zero_point_change_to_the_top_eV": -0.02, "rev-vdW-DF2_prefactor_over_the_top_at_300_°C_per_s": "1.2e+13", "log10_rate_constant_per_s": {"rev-vdW-DF2": [7.9, 8.9, 9.6], "r²SCAN+rVV10": [7.4, 8.4, 9.2], "optB88-vdW": [7.9, 8.9, 9.6], "RPBE": [7.7, 8.7, 9.4], "range": [0.5, 0.5, 0.4], "range_without_RPBE": [0.5, 0.5, 0.4]}}}, "in_rev-vdW-DF2": {"apart": {"(Cp)*": "C to 1 Rh (×5)", "cyclo[CCHCHCHCH]*": "C to 3 Rh; C to 1 Rh (×4)", "H*": "H to 3 Rh"}, "along_the_path": {"before": {"eV_against_the_top_on_the_structures_mesh": -1.16, "parting_C9–H10_Å": 1.09, "bonded": "C to 1 Rh (×5)"}, "top": {"eV_against_the_top_on_the_structures_mesh": 0.0, "parting_C9–H10_Å": 1.71, "bonded": "C to 1 Rh (×4); C to 3 Rh; H to 1 Rh"}, "after": {"eV_against_the_top_on_the_structures_mesh": -0.39, "parting_C9–H10_Å": 2.87, "bonded": "C to 1 Rh (×4); C to 3 Rh; H to 2 Rh"}}, "at_the_top": {"bonds_to_the_slab_Å": {"C1–Rh(s)": [2.08], "C3–Rh(s)": [2.28], "C5–Rh(s)": [2.29], "C7–Rh(s)": [2.08], "C9–Rh(s)": [2.05, 2.37, 2.4], "H10–Rh(s)": [1.61]}, "own_bonds_Å": {"C1–C3": 1.48, "C3–C5": 1.43, "C5–C7": 1.48, "C1–C9": 1.47, "C7–C9": 1.47}, "bader_charge_e": -0.26, "bader_charges_e": {"C1": -0.09, "C3": -0.08, "C5": -0.08, "C7": -0.09, "C9": -0.17}, "work_function_eV": {"the_layer_alone": 4.59, "with_it": 4.27}, "wavenumbers_cm-1": "790i 102 182 192 291 355 381 416 594 615 724 746 754 764 790 858 933 940 982 1028 1105 1217 1222 1285 1344 1859 3065 3074 3091 3103", "to_the_nearest_spectators_Å": ["H10–I(l) 3.31", "H2–I(l) 3.40", "H2–I(l) 3.50"], "structure_Å": "C1 0.00 0.00 1.99; H2 -0.79 -0.61 2.43; C3 1.43 -0.25 2.24; H4 1.80 -1.16 2.73; C5 2.12 1.00 2.24; H6 3.08 1.17 2.72; C7 1.14 2.08 1.99; H8 1.23 3.07 2.43; C9 -0.14 1.43 1.68; H10 -1.71 2.09 1.87; Rh(s) -0.12 -0.15 -0.08; Rh(s) 2.53 -0.07 0.25; Rh(s) 1.26 2.26 -0.08; Rh(s) -1.44 2.19 0.28; I(l) -1.50 5.38 2.19; I(l) -4.17 -0.79 2.17; I(l) -1.41 -4.04 2.19"}}, "run_times": ["a search for a fragment's layers with the learned potential PET-MAD (74 atoms): 710 s on 16 vCPUs (AMD EPYC).", "anneals by molecular dynamics, and relaxations with a learned potential, and not DFT (67 atoms): 91 s on one shared H100.", "relaxations with a learned potential, and not DFT (67 atoms): 1 s on one shared H100.", "rev-vdW-DF2 relaxation of a slab in our DFT code, 5 runs (67 atoms): 32 to 139 s each on 16 vCPUs (AMD EPYC, Intel Xeon).", "rev-vdW-DF2 single point on a slab in our DFT code, with a search for lower electronic states, 3 runs (67 to 77 atoms): 73 to 253 s each on 16 vCPUs (AMD EPYC, Intel Xeon).", "a search for a fragment's poses with the learned potential PET-MAD (74 atoms): 224 s on 16 vCPUs (AMD EPYC).", "a search for a step's saddles with the learned potential PET-MAD, 2 runs (74 to 77 atoms): 463 to 730 s each on 16 vCPUs (AMD EPYC).", "a search for a fragment's poses among spectators with the learned potential PET-MAD (77 atoms): 297 s on 16 vCPUs (AMD EPYC).", "rev-vdW-DF2 search for a saddle and its ends in our DFT code, with the learned potential PET-MAD choosing the steps (77 atoms): 1,240 s on 16 vCPUs (Intel Xeon).", "r²SCAN+rVV10 single point on a slab in our DFT code, with a search for lower electronic states, 2 runs (67 to 77 atoms): 119 to 134 s each on 16 vCPUs (AMD EPYC).", "optB88-vdW single point on a slab in our DFT code, with a search for lower electronic states, 2 runs (67 to 77 atoms): 34 to 142 s each on 16 vCPUs (AMD EPYC, Intel Xeon).", "RPBE single point on a slab in our DFT code, with a search for lower electronic states, 2 runs (67 to 77 atoms): 30 to 89 s each on 16 vCPUs (AMD EPYC, Intel Xeon).", "rev-vdW-DF2 force constants of an adsorbate by finite differences in our DFT code, 2 runs (77 atoms): 501 to 566 s each on 16 vCPUs (AMD EPYC)."]}